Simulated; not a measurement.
{"fragment": "Rh(cyclo[CH2CHCHCHCHCH])", "formula": "RhC6H7", "face": "Rh(100)", "about": "Part of a network of reactions for the thermal atomic layer deposition of Rh on itself. The slab was cut from the crystal at rev-vdW-DF2's lattice (a = 3.811 Å), and is 7.6 Å thick, with its lowest 60% of atoms held. In rev-vdW-DF2 its surface energy is 14% above that of the lowest face that was tried, (111). In rev-vdW-DF2's tests of this slab with Cl, CO and an adatom, a finer k-mesh than the energies' moved an energy of adsorption by up to 0.01 eV (0.6%), a wider cell (where the site was the same) by 0.007 eV (0.4%), and more held layers by 0.02 eV (1.1%), where the percentages are of those energies' mean size.", "method": "Plane-wave PAW DFT. rev-vdW-DF2 made the structures and vibrations, from starts that learned potentials proposed, and r²SCAN+rVV10, optB88-vdW and RPBE are single points on those structures. optB88-vdW is close kin to rev-vdW-DF2, so their agreement shows little, and RPBE has no dispersion, so it binds large fragments too weakly. A star marks what is adsorbed. Each fragment is alone in its cell on a clean face, where a film that grows is crowded and rough. Energies are electronic, with no zero-point energy unless they say so. The slab is Rh80, with its lowest 48 atoms held, in a cell of 1.16 nm² by 25 Å, with a dipole correction. Its k-mesh is 2×2 shifted for structures and 3×3 for energies, which are extrapolated from a Gaussian smearing of 0.2 eV. Each energy had a search for lower electronic states. rev-vdW-DF2's also tested for a magnet, and the other methods have spin only where it found one. Free molecules and solids were relaxed in rev-vdW-DF2 too, in cells and meshes of their own, and each method has one cutoff for them and the slab. Atoms count as bonded within 1.22 times the sum of their covalent radii plus 0.1 Å, and hollows of different stacking aren't told apart. Wavenumbers are with the slab held still, so by the reduced mass the stretch of a bond to one of its atoms is too low, by up to about half where that atom is much the lighter.", "search": "The learned potential PET-MAD relaxed 112 starts, which were made by docking it at random sites. It then tried 96 changes to the lowest. Another learned potential relaxed 144 more starts. DFT relaxed 5 of the proposed structures.", "known_errors": ["Against 9 binding energies of H, O and small molecules on Ru, Rh and Ir, derived from measurements, the mean absolute error was 0.33 eV (29% of the mean size) in rev-vdW-DF2, 0.49 (43%) in r²SCAN+rVV10, 0.33 (29%) in optB88-vdW and 0.29 (25%) in RPBE. In rev-vdW-DF2, all of them were too strong. RPBE's error is mostly that of NH₃ and two alkanes, which it binds too weakly or not at all. In rev-vdW-DF2, 7 differences between them of over 0.2 eV (0.61 on average) were 25% off, and 100% had the right sign. So rev-vdW-DF2 missed our pass mark (0.2 eV and 25%, with differences under 50% off and 85% right in sign). Trends between faces are barely tested. No measured case had a halogen, a precursor or a large ligand, or was on Mo or a compound.", "In all 26 whole reactions that were checked against tabulated enthalpies (of metal halides, carbonyls and RuO₄), all four methods put the way from the gaseous precursor to the film too far uphill, by a mean 1.6 to 1.9 eV a molecule (47% to 57% of the mean size). Their spread doesn't show this error, and how it's shared among the steps is unknown.", "A random 75 early fragments were searched again, about three times as hard and from another seed. In rev-vdW-DF2 that found a state over 0.1 eV lower (3% of a mean formation energy) in 6 of them, by at most 0.8 eV. The larger ones among them had had about 50 to 65 starts on PET-MAD, where later ones have 112."], "first_starts_that_became_something_else_on_PET-MAD": {"Rh(cyclo[CCH2CHCHCHCH])* + H*": 4, "Rh(cyclo[CCHCHCH2CHCH])* + H*": 2, "Rh(C6H6)* + H*": 1, "Rh(cyclo[CCHCH2CHCHCH])* + H*": 1}, "formation_energy_eV": {"reaction": "Rh(solid) + 6 CH4(g) → Rh(cyclo[CH2CHCHCHCHCH])* + 8.5 H2(g)", "rev-vdW-DF2": 4.75, "r²SCAN+rVV10": 5.18, "optB88-vdW": 4.78, "RPBE": 7.09, "range": "2.34 eV, 43% of their mean size (0.43 eV without RPBE)", "signs": "agree"}, "in_rev-vdW-DF2": {"bonded": "Rh to 4 Rh; C to 1 Rh (×5)", "bonds_to_the_slab_Å": {"Rh1–Rh(s)": [2.5, 2.51, 2.56, 2.56], "C2–Rh(s)": [2.35], "C4–Rh(s)": [2.17], "C6–Rh(s)": [2.12], "C11–Rh(s)": [2.12], "C13–Rh(s)": [2.16]}, "own_bonds_Å": {"C2–C4": 1.43, "C4–C6": 1.47, "C6–C8": 1.52, "C8–C11": 1.52, "C2–C13": 1.45, "C11–C13": 1.48}, "bader_charge_e": -0.21, "bader_charges_e": {"Rh1": 0.02, "C2": -0.09, "C4": -0.09, "C6": -0.08, "C8": 0.05, "C11": -0.1, "C13": -0.09}, "work_function_eV": {"clean": 5.37, "with_it": 4.46}, "d_band_centre_of_the_bonded_atoms_when_clean_eV": -1.69, "largest_move_of_a_slab_atom_Å": 0.15, "wavenumbers_cm-1": "68 108 112 122 134 175 276 298 373 396 482 528 532 582 747 765 781 819 868 885 896 940 974 1019 1052 1093 1121 1147 1202 1267 1296 1330 1360 1389 1406 2573 2805 2955 2976 2998 3016 3075", "poses_and_their_eV_above_it_on_the_structures_mesh": [["Rh to 4 Rh; C to 1 Rh (×5)", 0.0], ["Rh to 4 Rh; C to 1 Rh (×4)", 0.23], ["Rh to 4 Rh; C to 1 Rh (×3)", 0.32], ["Rh to 4 Rh; C to 1 Rh (×3)", 0.41]], "structure_Å": "Rh1 0.00 0.00 1.68; C2 4.04 3.00 2.15; H3 5.08 3.02 2.48; C4 3.30 4.23 2.12; H5 3.80 5.13 2.49; C6 1.83 4.19 2.11; H7 1.38 5.13 2.47; C8 1.25 2.94 2.75; H9 0.15 2.92 2.63; H10 1.45 2.98 3.84; C11 1.89 1.69 2.18; H12 1.58 0.77 2.75; C13 3.37 1.71 2.10; H14 3.91 0.86 2.53; Rh(s) -1.37 -1.30 0.05; Rh(s) -1.35 1.43 0.03; Rh(s) 1.37 -1.31 0.03; Rh(s) 1.40 1.47 0.13; Rh(s) 4.06 4.14 0.09; Rh(s) 1.37 4.15 0.04; Rh(s) 4.05 1.41 0.07"}, "notes_on_the_results": {"doubts": ["It is 0.23 eV higher in rev-vdW-DF2 in the lowest pose found with no bond past the usual limit."]}, "run_times": ["a search for a fragment's poses with the learned potential PET-MAD (94 atoms): 784 s on 16 vCPUs (Intel Xeon).", "relaxations with a learned potential, and not DFT (94 atoms): 16 s on one shared H100.", "rev-vdW-DF2 relaxation of a slab, 6 runs (80 to 94 atoms): 67 to 1,435 s each on 16 vCPUs (Intel Xeon).", "rev-vdW-DF2 single point on a slab, with a search for lower electronic states, 3 runs (80 to 94 atoms): 36 to 509 s each on 16 vCPUs (AMD EPYC).", "r²SCAN+rVV10 single point on a slab, with a search for lower electronic states, 2 runs (80 to 94 atoms): 157 to 326 s each on 16 vCPUs (AMD EPYC, Intel Xeon).", "optB88-vdW single point on a slab, with a search for lower electronic states, 2 runs (80 to 94 atoms): 129 to 165 s each on 16 vCPUs (Intel Xeon).", "RPBE single point on a slab, with a search for lower electronic states, 2 runs (80 to 94 atoms): 42 to 153 s each on 16 vCPUs (AMD EPYC, Intel Xeon).", "rev-vdW-DF2 force constants of an adsorbate by finite differences in the DFT code, 3 runs (94 atoms): 555 to 1,305 s each on 16 vCPUs (AMD EPYC, Intel Xeon)."]}